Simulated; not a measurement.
{"series": "Exchange of hydroxide, oxide or water for C₆H₆O₂, to give Ti(IV) with n × catecholate, at a net charge of 0", "what_changes": "the number of ligands, n", "about": "These values are gathered from the members' own records, and the series may have further members that aren't given here. A pair of members is compared in the methods that have both. The methods disagree on it if two put it in opposite orders, each by more than any stated margin, and it's otherwise too close to tell if one is within that margin. Signs are counted likewise. A percentage is null where the mean size is within the margin. Agreement between methods doesn't show that they're right.", "quantities": [{"quantity": "log₁₀ K of exchange, with 12 outer waters", "methods_and_checks": ["Single points in def2-TZVPD and SMD water, with any CCSD(T) in a local approximation (DLPNO) and near its basis limit, on B3LYP-D4's structures and vibrations of the lowest forms that a learned potential proposed, at 25 °C. Any CCSD(T) has ωB97M-V's outer waters. All methods share their arrangements, which scatter by about 6 kJ/mol a solute, so small differences between members may be chance. We found too few measured constants of this sort to check it. As a rough guide, this is the check of our binding constants. Against 553 binding constants that were measured, or follow from measured constants, ωB97M-V's values with 12 outer waters were 2.5 powers of ten off on average (50% of their mean size), with a mean error of +1.8.", {"for": ["n = 1"], "about": "The local approximation can err more for a metal's oxo ions than for other species. On seven such reactions it was within 0.04 eV of canonical CCSD(T) for four, and off by 1.0, 2.2 and 2.3 powers of ten for the rest, the last being for HMnO₄'s pKa with no outer waters, which it puts at −2.0 against the canonical −4.3 (about 50% off)."}], "members": [{"member": "n = 1", "note": "[Ti(OH)₄(H₂O)₂] + C₆H₆O₂ ⇌ [Ti(C₆H₄O₂)(OH)₂(H₂O)₂] + 2 H₂O.", "ωB97M-V": 6.3, "PBE0-D3(BJ)": 8.6, "r²SCAN-D4": 7.6, "CCSD(T)": 8.9}, {"member": "n = 2", "note": "[Ti(C₆H₄O₂)(OH)₂(H₂O)₂] + C₆H₆O₂ ⇌ [Ti(C₆H₄O₂)₂(H₂O)₂] + 2 H₂O.", "ωB97M-V": 5.2, "PBE0-D3(BJ)": 7.4, "r²SCAN-D4": 6.9}], "agreement": {"margin": 0.5, "all methods": {"on_each_member's_sign": {"agree": 2, "disagree": 0}, "on_each_pair's_order": {"agree": 1, "disagree": 0}}, "PBE0-D3(BJ) against ωB97M-V": {"on_each_member's_sign": {"agree": 2, "disagree": 0}, "on_each_pair's_order": {"agree": 1, "disagree": 0}, "mean_difference": 2.25, "mean_absolute_difference_as_percent_of_the_mean_size": 39.1, "mean_absolute_difference_in_changes_between_members_as_percent_of_their_mean_size": 9.1}, "r²SCAN-D4 against ωB97M-V": {"on_each_member's_sign": {"agree": 2, "disagree": 0}, "on_each_pair's_order": {"agree": 1, "disagree": 0}, "mean_difference": 1.5, "mean_absolute_difference_as_percent_of_the_mean_size": 26.1, "mean_absolute_difference_in_changes_between_members_as_percent_of_their_mean_size": 36.4}}}, {"quantity": "log₁₀ K of exchange, with no outer waters", "methods_and_checks": ["Single points in def2-TZVPD and SMD water, with any CCSD(T) in a local approximation (DLPNO) and near its basis limit, on B3LYP-D4's structures and vibrations of the lowest forms that a learned potential proposed, at 25 °C. Each species' form was chosen by ωB97M-V, allowing for outer waters, and so needn't be its lowest without them, or in another method. We found too few measured constants of this sort to check it. As a rough guide, this is the check of our binding constants. Against 553 binding constants that were measured, or follow from measured constants, ωB97M-V's values with no outer waters were 9.3 powers of ten off on average (185% of their mean size), with a mean error of +9.3.", {"for": ["n = 1"], "about": "The local approximation can err more for a metal's oxo ions than for other species. On seven such reactions it was within 0.04 eV of canonical CCSD(T) for four, and off by 1.0, 2.2 and 2.3 powers of ten for the rest, the last being for HMnO₄'s pKa with no outer waters, which it puts at −2.0 against the canonical −4.3 (about 50% off)."}], "members": [{"member": "n = 1", "note": "[Ti(OH)₄(H₂O)₂] + C₆H₆O₂ ⇌ [Ti(C₆H₄O₂)(OH)₂(H₂O)₂] + 2 H₂O.", "ωB97M-V": 6.4, "PBE0-D3(BJ)": 7.4, "r²SCAN-D4": 7.7, "LC-ωPBE-D3(BJ)": 7.0, "CCSD(T)": 9.0}, {"member": "n = 2", "note": "[Ti(C₆H₄O₂)(OH)₂(H₂O)₂] + C₆H₆O₂ ⇌ [Ti(C₆H₄O₂)₂(H₂O)₂] + 2 H₂O.", "ωB97M-V": 1.6, "PBE0-D3(BJ)": 2.9, "r²SCAN-D4": 3.0, "LC-ωPBE-D3(BJ)": 2.1}], "agreement": {"margin": 0.5, "all methods": {"on_each_member's_sign": {"agree": 2, "disagree": 0}, "on_each_pair's_order": {"agree": 1, "disagree": 0}}, "PBE0-D3(BJ) against ωB97M-V": {"on_each_member's_sign": {"agree": 2, "disagree": 0}, "on_each_pair's_order": {"agree": 1, "disagree": 0}, "mean_difference": 1.15, "mean_absolute_difference_as_percent_of_the_mean_size": 28.7, "mean_absolute_difference_in_changes_between_members_as_percent_of_their_mean_size": 6.2}, "r²SCAN-D4 against ωB97M-V": {"on_each_member's_sign": {"agree": 2, "disagree": 0}, "on_each_pair's_order": {"agree": 1, "disagree": 0}, "mean_difference": 1.35, "mean_absolute_difference_as_percent_of_the_mean_size": 33.8, "mean_absolute_difference_in_changes_between_members_as_percent_of_their_mean_size": 2.1}, "LC-ωPBE-D3(BJ) against ωB97M-V": {"on_each_member's_sign": {"agree": 2, "disagree": 0}, "on_each_pair's_order": {"agree": 1, "disagree": 0}, "mean_difference": 0.55, "mean_absolute_difference_as_percent_of_the_mean_size": 13.7, "mean_absolute_difference_in_changes_between_members_as_percent_of_their_mean_size": 2.1}}}, {"quantity": "the product's shortest bond from the centre to that ligand, in Å", "methods_and_checks": ["B3LYP-D4 in C-PCM water, with no outer waters. Each species' form was chosen by ωB97M-V, allowing for outer waters, and so needn't be its lowest without them, or in another method."], "members": [{"member": "n = 1", "note": "In [Ti(C₆H₄O₂)(OH)₂(H₂O)₂].", "B3LYP-D4": 1.919}, {"member": "n = 2", "note": "In [Ti(C₆H₄O₂)₂(H₂O)₂].", "B3LYP-D4": 1.893}]}]}